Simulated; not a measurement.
{"formula": "CsAuSe3", "space_group": "C2/c", "property": "lattice thermal conductivity", "of": {"temperature_K": 600}, "method": {"name": "the phonons' Boltzmann equation with three-phonon, four-phonon and isotope scattering, and wave-like tunnelling between branches, on forces from r²SCAN+rVV10", "program": "The DFT code, phono3py 4.13 and FourPhonon 1.3, with our own scripts for the force constants", "known_error": "In our tests near 300 K, some in PBEsol, crystals that were too anharmonic for this method or had imaginary modes came out at 0.3 to 4 times the measured value."}, "notes": ["An element's sites are numbered in the order in which the structure lists them.", "Wavevectors q are in the reciprocal axes of the conventional cell. After ≡ comes the shortest equivalent one.", "The values leave out spin–orbit coupling.", "The remaining notes are on the crystal's structure and ground state.", "The gap in r²SCAN+rVV10 is typically 20 to 30% too narrow, by our tests."], "caution": "Some of these results are doubtful; see the notes after them.", "structure": {"cell": {"a": 6.519, "b": 13.524, "c": 7.576, "beta": 111.72}, "sites": [["Cs", "4e", 0, 0.1518, 0.25], ["Au", "4e", 0, 0.4259, 0.25], ["Se", "4e", 0, 0.8035, 0.25], ["Se", "8f", 0.2181, 0.4133, 0.0526]], "relaxed_in": "r²SCAN+rVV10", "starting_structure": "a measured one from the Crystallography Open Database"}, "values": {"conductivity_W_per_m_K": null}, "ground_state": {"method": "r²SCAN+rVV10", "program": "dft", "energy_above_hull_meV_per_atom": 7, "magnetic_order": "none"}, "notes_on_the_results": {"notes": ["The conductivity isn't settled, since in displacements as large as thermal motion's at 600 K the cubic forces are 33.8% of the harmonic ones, and we trust force constants of the lattice at rest only up to 30%. The fitted force constants give no imaginary phonon.", "Its phonons' widths are on average 11.0% of their frequencies, where we trust this perturbation theory only up to 8%. Without four-phonon scattering, whose calculated rates are unsure once they are so high, the mean width would be 6.3%. The solution itself came to 0.32 W/(m K), as a mean over directions. That and the figures below may be far off, and count as no values. In our tests, crystals that were too anharmonic mostly came out at 0.4 to 0.9 times their measured conductivities, but CuI at 4 times. The force constants were fitted to the forces in 142 randomly displaced supercells, with Born charges found by perturbation theory with r²SCAN.", "By direction, the solution came to 0.48 W/(m K) along a, 0.21 along b and 0.35 along c, and its principal values are 0.21, 0.24 and 0.51. The lowest lies along b.", "The heat capacity is 1.32 MJ/(m³ K). In displacements as large as classical thermal motion's, the cubic forces are 34% of the harmonic ones. The strongest bonds set that figure, which says little of a loosely held atom. Over all the modes, most of which carry little heat, the phonons' widths are on average 11.0% of their frequencies, and would be 6.3% without four-phonon scattering. Four-phonon collisions make 31% of the scattering of those that carry the heat.", "Half of the heat is carried by phonons below 22 cm⁻¹, and nine tenths below 72, in a spectrum that reaches 241 and whose widest gap runs from 130 to 198. Half is carried by free paths of over 2.6 nm, in modes that hold 1.8% of the heat capacity. Half is carried by phonons that are faster than 1.2 km/s, and half by those that live longer than 2.0 ps. These medians follow whichever modes still carry the heat, so more scattering can raise them. Those figures are of the mean over directions. In the worst one, half of the heat is carried by modes that hold 0.58% of the heat capacity, and the carriers' velocities have a median component that way of 0.85 km/s, and their lifetimes a median of 2.5 ps. In the best, those are 1.9%, 0.93 km/s and 1.5 ps.", "By frequency, in steps of 20 cm⁻¹ from zero, the shares of the heat are 46, 29, 11, 6, 2 and 4%, with 2% above 120. By branch, counted from the lowest at each wavevector, the first 6 carry 23, 26, 14, 7, 4 and 4%, and the other 24 together 23%.", "These are the 8 modes with the largest shares of the heat on this mesh of 990 wavevectors, each with its number of equivalent wavevectors, its frequency, speed and lifetime, and their joint share: branch 2 at q = (1/11, 1/5, 0), ×4, 10 cm⁻¹, 2.3 km/s, 11 ps, 2.7%; branch 3 at q = (1/11, 0, 0), ×2, 11 cm⁻¹, 2.4 km/s, 14 ps, 2.1%; branch 2 at q = (0, 1/5, 1/9), ×4, 11 cm⁻¹, 2.5 km/s, 7.1 ps, 2.0%; branch 2 at q = (1/11, 1/5, −1/9), ×4, 11 cm⁻¹, 2.0 km/s, 7.3 ps, 1.3%; branch 3 at q = (0, 0, 1/9), ×2, 12 cm⁻¹, 2.8 km/s, 6.2 ps, 1.2%; branch 1 at q = (1/11, 1/5, −1/9), ×4, 10 cm⁻¹, 1.7 km/s, 8.5 ps, 1.1%; branch 1 at q = (0, 0, 1/9), ×2, 7 cm⁻¹, 1.5 km/s, 17 ps, 1.1%; branch 3 at q = (0, 1/5, 0), ×2, 10 cm⁻¹, 2.1 km/s, 8.5 ps, 1.0%. The modes nearest Γ also stand for the longer waves that the mesh misses, so their shares, and those of the lowest frequencies, depend on the mesh. The four-phonon rates are sampled at random, so the lifetime and share of a mode that is scattered mostly that way can be far off.", "It would be 31% higher without four-phonon scattering, the same with one isotope of each element, and the same by relaxation times. Tunnelling between modes gives 42% of it, or 0.14 W/(m K), which is left out of the shares of the heat above. Our own correction for the longest sound waves, which phono3py's mesh samples poorly, gives 5% of the conductivity. In grains of 100 nm, whose walls scatter every phonon, it is 0.31 W/(m K), or 97% as much. That includes 0.14 W/(m K) of tunnelling, which was calculated again with the walls' scattering added to the modes' widths. Of the heat in those grains, tunnelling aside, half is carried below 23 cm⁻¹ and nine tenths below 74, and the lowest three branches carry 60%. With tunnelling, the conductivity within such a grain is 0.46 W/(m K) along a, 0.21 along b and 0.33 along c. Tunnelling isn't calculated again for the mean values without four-phonon scattering and with one isotope of each element, but is held at 0.14 W/(m K).", "By the fitted force constants, the lowest optical mode at Γ is 18 cm⁻¹, with 43% of its kinetic energy on Cs, 40% on Se (26% on Se2 and 14% on Se1) and 17% on Au; and the lowest mode of the waves that double the cell, at the zone-boundary point q = (1, 0, 0) ≡ (0, 1, 0), is 15 cm⁻¹, moving the atoms mostly along c, with 40% of its kinetic energy on Se (29% on Se2 and 11% on Se1), 39% on Au and 21% on Cs. Under 40 cm⁻¹ the fit can be off by tens of cm⁻¹, and can hide a weak instability. A mode can be low because its atoms are heavy, so these shares needn't show which atom is held most loosely.", "At 600 K its phonons are strongly damped. Heat then also shifts their frequencies, which is left out, and can change the value by a third or more.", "A separate calculation of its harmonic spectrum, by frozen waves, found no imaginary mode at its own wavevectors."]}, "run_times": {"this_property": ["Drawing of randomly displaced supercells: 1 s on 4 vCPUs (Intel Xeon).", "r²SCAN+rVV10 single point, 146 runs: from 9 s (30 atoms, 2×2×2 k-mesh) to 38 s (50 atoms, 12 k-points) on 16 vCPUs (AMD EPYC), summing to 42 min.", "r²SCAN DFPT permittivity and Born charges with their ground state (10 atoms, 80 k-points, further k-points of its own for the field's response): 64 s on 16 vCPUs (AMD EPYC).", "phono3py and FourPhonon, phonon Boltzmann transport with three-phonon scattering and randomly sampled four-phonon processes, after a fit of force constants to given forces (10 atoms, 990 three-phonon q-points): 6.6 min on 16 vCPUs (AMD EPYC).", "Together these used 13 vCPU-hours."]}}